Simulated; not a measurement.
{"formula": "Mg5RuZn6", "space_group": "Cmmm", "property": "Mössbauer parameters", "of": {"nucleus": "99Ru"}, "method": {"name": "r²SCAN", "program": "dft", "known_error": "In our tests its isomer shifts missed 11 measured ones by 0.06 mm/s on average, of a range of 1.9."}, "notes": ["The parameters are for atoms at rest. Velocities are for the γ ray of 89.4 keV. The coupling is eQVzz, for the excited level's tabulated quadrupole moment Q of +231 mb (Stone, IAEA, INDC(NDS)-0833, 2021).", "The isomer shift is against Ru metal, from the density at the nucleus by a straight line that is fitted to the measured shifts of 11 sites. Four of those are complex ions, which we calculated in salts of our own choice. We haven't compared this nucleus's calculated couplings with measured ones."], "caution": "Some of these results are doubtful; see the notes after them.", "structure": {"cell": {"a": 4.539, "b": 13.743, "c": 6.225}, "sites": [["Mg", "2a", 0, 0, 0], ["Mg", "4i", 0, 0.3256, 0], ["Mg", "4j", 0, 0.3365, 0.5], ["Ru", "2d", 0, 0, 0.5], ["Zn", "4l", 0, 0.5, 0.2662], ["Zn", "8n", 0, 0.1587, 0.2643]], "relaxed_in": "r²SCAN", "starting_structure": "a calculated one from the Alexandria database"}, "values": {"sites": {"Ru": {"isomer_shift_mm_per_s": -0.59, "quadrupole_coupling_mm_per_s": 0.17, "Vzz_1e21_V_per_m2": 2.22, "asymmetry": 0.3, "Vzz_axis": "along c"}}}, "ground_state": {"method": "r²SCAN", "program": "dft", "energy_above_hull_meV_per_atom": 99, "magnetic_order": "none"}, "notes_on_the_results": {"notes": ["At Ru, a coarser mesh of k-points changes the quadrupole coupling by 0.01 mm/s.", "By Löwdin's projections, Ru's d orbitals hold 8.11 electrons, and dxy + dx²−y² − (dxz + dyz)/2 − dz² is +0.03, with z along the axis of Vzz. These counts move charge from anions to cations, so they compare only between sites with like neighbours, and to about 0.03 electron. A positive imbalance makes Vzz more positive, but uneven p orbitals, which aren't counted, often outweigh it."]}, "run_times": {"this_property": ["r²SCAN single point with electric field gradients, 2 runs (12 atoms): 13 s (960 k-points) and 14 s (480 k-points) on 16 vCPUs.", "r²SCAN single point (12 atoms, 480 k-points): 10 s on 16 vCPUs (AMD EPYC).", "Together these used 9.9 vCPU-minutes."]}}